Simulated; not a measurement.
{"formula": "Bi2W2O9", "space_group": "Pbcn", "property": "point defect", "of": {"defect": "Pb on Bi's site"}, "method": {"name": "r²SCAN supercell at one k-point, searched from several starting structures in PBEsol, relaxed in VASP, given its energies by single points in our DFT code, corrected for its size, and set against HSE06's band edges", "program": "VASP 6.6.1 for the supercells' structures, with our DFT code for their energies, our DFT code for the band edges and the permittivity, and pydefect 0.10.1 for the correction", "known_error": "Twenty-four acceptors' levels were 0.26 eV from measured ones on average, and mostly too deep; formation energies were 0.5 eV off for Schottky and Frenkel pairs, nearly all in halides, and a like calculation of neutral oxygen vacancies was 0.8 eV off. All those tests but the oxygen vacancies' had VASP's energies for the supercells, and not our DFT code's. The cells weren't relaxed again in our DFT code, which would usually change the energies only slightly. A capture's relaxation and emission peak are more sensitive to that."}, "notes": ["Charges from +1 to −1 were calculated, in a supercell of 208 atoms whose images lie 10.9 Å apart. There, at one mean-value k-point, away from Γ, VASP relaxed nine defect structures with PBEsol, and then, with r²SCAN, the best at each charge that the defect held. A relaxation stops, often at its first step in the second functional, once it is predicted to gain under 4 meV more in the first or 8 meV in the second, and that gain is counted. One that runs out of steps may have up to 50 meV left. The size correction (after Kumagai and Oba) uses a static permittivity of 31 to 56 by axis. Of two sites it is on the one that is lowest at a charge of −1, by 0.00 eV in PBEsol. Its other charges were started only there, and on another site its levels may differ.", "Spin–orbit coupling is left out, and could move a level in the 6p shell of Pb by half an eV or more, though hardly one in its 6s shell.", "Only the nearest neighbours are listed, so longer bonds may be left out. In such a compound of Bi and W, HSE06's gap may be too wide as well as too narrow, and the levels' depths err with it. The edges' error also passes into the formation energies of charged states, and of those with a shallow or localised carrier."], "values": {"host_band_gap_eV": 3.57, "stable_charges": [1, -1], "transition_levels": [{"charges": "+1/-1", "above_valence_band_eV": 1.13, "below_conduction_band_eV": 2.44}], "formation_energy_with_fermi_level_at_valence_band_top_eV": {"+1": 0.28, "0": 1.55, "-1": 2.54}, "formation_energy_with_fermi_level_in_mid_gap_eV": 0.75, "growth_for_these_energies": {"favours_the_defect": "most", "chemical_potentials_from_elements_at_0_K_eV": {"Pb": -2.16, "Bi": -2.05}, "in_equilibrium_with": ["O₂ gas at 1000 K and 1 bar", "solid PbWO₄ from the Materials Project"]}, "capture_of_a_carrier": {"charge_before": 0, "captures": "electron", "zero_phonon_line_eV": 2.59, "relaxation_energy_eV": 0.9, "mean_phonon_energy_meV": 61, "huang_rhys_factor": null, "classical_barrier_to_nonradiative_capture_eV": 0.79, "emission_peak_if_radiative_eV": 1.69, "emission_width_at_300_K_eV": 0.61}}, "structure": {"cell": {"a": 23.836, "b": 5.436, "c": 5.458}, "sites": [["Bi", "8d", 0.1963, 0.2282, 0.1342], ["W", "8d", 0.0764, 0.2543, 0.6666], ["O", "4c", 0, 0.6911, 0.25], ["O", "8d", 0.0655, 0.0424, 0.4254], ["O", "8d", 0.0879, 0.4694, 0.9937], ["O", "8d", 0.1515, 0.1809, 0.7268], ["O", "8d", 0.2498, 0.012, 0.4141]], "relaxed_in": "r²SCAN", "starting_structure": "a measured one from the Crystallography Open Database"}, "ground_state": {"method": "r²SCAN", "program": "our DFT code", "energy_above_hull_meV_per_atom": 0, "magnetic_order": "none"}, "notes_on_the_results": {"notes": ["Aligned by the mean electrostatic potential, HSE06's valence-band top lies 0.51 eV below r²SCAN's, and its conduction-band bottom 0.33 eV above r²SCAN's, whose gap is 2.73 eV with the supercell's settings. These values leave out spin–orbit coupling, which narrows the ground state's gap by 0.09 eV. Unless it is said below, a deep level stays put while those edges move, so its depth changes by that edge's shift.", "The formation energies and levels are from single points in our DFT code with r²SCAN, at the same k-point, on the structures that VASP relaxed: the perfect cell's and the defect's at charges of +1, 0 and −1, and also as the trapped hole distorts it. The elements' energies are our DFT code's too, as the chemical potentials are. The structures, the spins, the orbitals that decide which states count and the relaxation that follows a capture are VASP's. So are r²SCAN's own gap and band edges above, and the energy by which the perfect crystal traps a carrier, which therefore compares only roughly with the energies here.", "The level (+1/−1) takes more than one electron at once (negative U), and there the charge 0 lies 0.15 eV higher.", "At a charge of −1, it has 7 O at 2.41 to 2.88 Å, where Bi had 7 O at 2.18 to 3.00 Å. At a charge of +1, it has 6 O at 2.16 to 2.33 Å, where Bi had 6 O at 2.18 to 2.52 Å.", "At a charge of 0 the defect can capture an electron from the conduction-band bottom, which frees 2.59 eV. The atoms then move, by 4.7 amu^½ Å in mass-weighted distance, and give 0.90 eV to phonons, so the emission peaks at 1.69 eV. Of that relaxation, 0.16 eV is the correction for the cell's size, mostly for the ions' polarisation beyond it. The motion and its forces are only those within the cell. By the forces that set off that motion, the phonons' mean energy is 61 meV, and so the Huang–Rhys factor is 15. That makes the band 0.55 eV wide at half its height in the cold, and 0.61 eV at 300 K. The two states' parabolas cross 0.79 eV up, which is the classical barrier to capture without light. Any error in HSE06's gap passes into these energies. This capture is at the level (0/−1), 0.98 eV above the valence-band top and 2.59 eV below the conduction-band bottom. That isn't among the levels above, since the state at a charge of 0 misses being stable by 0.15 eV where it comes nearest. In that state, with one unpaired electron and 40% of the atoms' spin on one Pb and one O, it has 6 O at 2.26 to 2.49 Å, where Bi had 6 O at 2.18 to 2.52 Å. Stiff modes rule the phonons' mean energy, and far softer ones the atoms' motion, so that Huang–Rhys factor can't be trusted. The electron is taken from its band's edge, though by this method it first traps itself in this crystal, by perhaps 0.19 eV, which would lower the zero-phonon line by as much. In our tests in GaN, this method's emission peaks were 0.15 to 0.9 eV too low.", "O₂ is taken as no richer than at 1000 K and 1 bar, and all else is at 0 K. With the Fermi level less than 1.03 eV below the conduction-band bottom its energy is below zero, so it would form until it had pushed the Fermi level back.", "The remaining notes are on the crystal's structure and ground state.", "The crystal's relaxation began in space group Pna2_1 with 52 atoms in the primitive cell, and ended within 0.03 Å of the higher symmetry of space group Pbcn.", "Without spin–orbit coupling, a wide gap in r²SCAN of an oxide of Bi is typically within about 10% of the measured edge of absorption."]}, "run_times": {"this_property": ["Our DFT code, r²SCAN single point, 5 runs: from 45 s (52 atoms, 18 k-points) to 8.2 min (208 atoms, 1 k-point) on 4 vCPUs, summing to 19 min.", "Our DFT code, r²SCAN single point, 2 runs: 35 s (52 atoms, 50 k-points) and 1.9 min (208 atoms, 1 k-point, spin-polarised) on 16 vCPUs.", "Our DFT code, HSE06 single point with band energies (52 atoms, 18 k-points, bands at 4 k-points): 6.8 min on 32 vCPUs (AMD EPYC).", "Our DFT code, r²SCAN single point with band energies (52 atoms, 30 k-points, bands at 4 k-points): 36 s on 16 vCPUs (AMD EPYC).", "Our DFT code, r²SCAN single point with band energies (52 atoms, 30 k-points, bands at 14 k-points): 8.3 min on 4 vCPUs (Intel Xeon).", "Our DFT code, r²SCAN DFPT Γ-point phonons, permittivity and Born charges with their ground state (52 atoms, 24 k-points, further k-points of its own for the field's response): 12 min on 16 vCPUs (AMD EPYC).", "pydefect, finite-size charge corrections, 18 runs: 3 to 14 s each on 4 vCPUs, summing to 95 s.", "Its runs, timed or not, include those on the perfect crystal, and any on an element, but not those behind its hull of competing phases."]}}